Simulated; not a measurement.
{"material": "amorphous Si₀.₆Hf₀.₄O₂ on GaN", "family": "amorphous insulators on GaN and silicon carbide", "design": {"channel": "GaN", "host": "Si", "guest": "Hf", "share": 0.4, "nitrogen": 0}, "what": "one cell of amorphous Si₀.₆Hf₀.₄O₂", "formula": "Hf14O70Si21", "method": "Quenched from the melt with the learned potential PET-MAD, which also gave the vibrations, and relaxed with its cell in r²SCAN (our DFT code). The gap with vibrations is from one snapshot, so its difference from the gap at rest is noisy. A gap is at Γ. It passes over one filled level for every 20 anions, and up to as many empty ones that are spread over fewer than ten atoms. The optical permittivity is from r²SCAN in VASP.", "check_against_measurements": {"summary": "Barriers for holes were compared with 18 photoemission values from three groups, mostly of simple oxides on GaN. A change of insulator within one group's values was 0.63 eV off, against 1.03 eV for predicting no change, but among the metal oxides alone it was hardly better than predicting no change. Barriers for electrons failed the same check (1.6 eV off, no better than no change), and oxynitrides, the interface's own dipole and the other properties are unchecked.", "properties": {"barrier for holes": {"bar": "missed, with an error in a change of 0.63 eV, where 0.5 was allowed and predicting no change gives 1.03", "least_change_taken_as_resolved": "0.65 eV"}}, "failed": {"barrier for electrons": "an error in a change of 1.63 eV, against a bar of 0.50 and 1.60 for predicting no change"}}, "known_limit": "Against 12 measured cases on GaN and SiC, ten of this method's conduction edges were within about 0.8 eV, as often high as low. MgO's was about 3 eV too low, and that of an oxide of Al and Ti 1.5 eV too high. So a change in the barrier for electrons between insulators was no better than predicting none.", "caveats": ["By our own rule, a cell is partly crystallised if its cations' strongest Bragg peak is over half a perfect crystal's. Glassy ones have 0.15 to 0.4 of it, and some lie between.", "The hybrid's gaps of these glasses can miss those of real films by about 2 eV either way. Silica's is 9.9 eV against a measured 8.9 (Afanas'ev and Stesmans, 2000), and MgO's barriers on GaN are 2.3 eV for holes and 0.1 for electrons, against a measured 1.2 and 2.8 (Supardan and colleagues, 2019)."], "quench_ps": 14.1, "partly_crystallised": false, "density_g_cm3": 4.31, "optical_permittivity_zz": 2.585, "gap_ev": {"r2scan": 5.1, "hse06": 6.223, "dielectric_dependent_pbe0": 8.322, "dielectric_dependent_pbe0_with_vibrations": 7.976}, "cations": {"Hf": {"anions_around": 5.357, "median_bond_angstrom": 2.029}, "Si": {"anions_around": 4.0, "median_bond_angstrom": 1.621}}, "largest_force_left_ev_angstrom": 0.025, "structure_from_learned_potential": {"lattice_angstrom": [[11.705, 0.0, 0.0], [0.0, 11.705, 0.0], [0.0, 0.0, 11.705]], "sites_fractional": [["O", 0.1588, 0.5302, 0.2103], ["O", 0.3027, 0.3182, 0.793], ["O", 0.3122, 0.3478, 0.2433], ["O", 0.1838, 0.3515, 0.5959], ["O", 0.6471, 0.2516, 0.8499], ["O", 0.9095, 0.5916, 0.813], ["Hf", 0.2346, 0.2702, 0.4234], ["Si", 0.5199, 0.3391, 0.5017], ["Si", 0.8573, 0.5253, 0.3122], ["Hf", 0.3377, 0.7279, 0.7417], ["Hf", 0.0374, 0.6279, 0.7054], ["Hf", 0.3872, 0.5645, 0.5201], ["Si", 0.9692, 0.9406, 0.1742], ["O", 0.1736, 0.17, 0.3035], ["O", 0.4224, 0.2372, 0.9647], ["O", 0.7412, 0.4068, 0.9845], ["Si", 0.1918, 0.0732, 0.21], ["O", 0.3657, 0.1607, 0.4337], ["O", 0.52, 0.8942, 0.5968], ["Si", 0.5606, 0.9887, 0.6851], ["O", 0.2505, 0.9606, 0.2661], ["O", 0.325, 0.5135, 0.6751], ["Si", 0.9222, 0.8968, 0.6336], ["Hf", 0.4218, 0.2529, 0.1408], ["O", 0.3719, 0.5411, 0.1423], ["O", 0.6542, 0.0816, 0.6424], ["O", 0.6796, 0.5974, 0.8385], ["O", 0.6564, 0.8217, 0.3628], ["O", 0.9007, 0.4261, 0.3972], ["O", 0.9637, 0.6113, 0.2823], ["Si", 0.7569, 0.284, 0.9245], ["Si", 0.836, 0.0702, 0.0072], ["O", 0.933, 0.9097, 0.3029], ["Si", 0.7531, 0.9068, 0.8299], ["O", 0.4953, 0.1499, 0.2432], ["O", 0.9945, 0.8245, 0.1055], ["O", 0.0359, 0.1668, 0.7289], ["O", 0.573, 0.221, 0.4416], ["Hf", 0.7274, 0.1853, 0.5366], ["O", 0.7746, 0.0873, 0.4173], ["O", 0.2251, 0.0714, 0.6377], ["O", 0.7766, 0.193, 0.0273], ["O", 0.2437, 0.7764, 0.1372], ["Si", 0.5091, 0.5177, 0.1376], ["O", 0.7535, 0.5912, 0.3782], ["O", 0.3177, 0.8915, 0.7526], ["O", 0.8496, 0.9494, 0.7398], ["Hf", 0.092, 0.4572, 0.9534], ["O", 0.8009, 0.4739, 0.1962], ["O", 0.9832, 0.7777, 0.6615], ["Hf", 0.4936, 0.2996, 0.8049], ["O", 0.1235, 0.4635, 0.7788], ["O", 0.7497, 0.9924, 0.9363], ["Si", 0.5518, 0.5799, 0.8903], ["O", 0.3923, 0.382, 0.4747], ["O", 0.8598, 0.2797, 0.5761], ["O", 0.4473, 0.0703, 0.7259], ["O", 0.6228, 0.9135, 0.7844], ["O", 0.9526, 0.0898, 0.9317], ["O", 0.5671, 0.5593, 0.2553], ["Hf", 0.1082, 0.5715, 0.3825], ["O", 0.0156, 0.9916, 0.5937], ["O", 0.8577, 0.009, 0.1269], ["O", 0.3742, 0.7218, 0.5788], ["O", 0.5267, 0.381, 0.1287], ["O", 0.8213, 0.6115, 0.0165], ["Si", 0.2659, 0.4563, 0.1664], ["Si", 0.2598, 0.8197, 0.269], ["Si", 0.8017, 0.6459, 0.8828], ["Si", 0.8291, 0.4807, 0.062], ["O", 0.1479, 0.7437, 0.3201], ["O", 0.0872, 0.2686, 0.9167], ["Hf", 0.0959, 0.6962, 0.141], ["Si", 0.4834, 0.1209, 0.3779], ["O", 0.5084, 0.4533, 0.8529], ["Hf", 0.2513, 0.2136, 0.943], ["O", 0.1799, 0.6859, 0.7622], ["Hf", 0.5067, 0.8279, 0.4406], ["O", 0.8314, 0.8721, 0.5342], ["O", 0.4627, 0.6714, 0.8406], ["O", 0.258, 0.0784, 0.8539], ["Hf", 0.7877, 0.9222, 0.3853], ["O", 0.1094, 0.6144, 0.9943], ["O", 0.5391, 0.6396, 0.4593], ["Si", 0.9843, 0.1984, 0.852], ["O", 0.6065, 0.4352, 0.4493], ["O", 0.083, 0.194, 0.5091], ["O", 0.5421, 0.3177, 0.6358], ["O", 0.2675, 0.1411, 0.1057], ["O", 0.2715, 0.5745, 0.4122], ["O", 0.1178, 0.3958, 0.3901], ["Si", 0.2356, 0.4105, 0.7085], ["O", 0.9546, 0.4289, 0.04], ["O", 0.3763, 0.7956, 0.3366], ["O", 0.0732, 0.0309, 0.1545], ["Si", 0.6206, 0.5583, 0.3814], ["Si", 0.3117, 0.0258, 0.7382], ["Hf", 0.0001, 0.361, 0.5198], ["O", 0.0389, 0.5416, 0.5512], ["O", 0.5597, 0.586, 0.0294], ["O", 0.7936, 0.7823, 0.8714], ["O", 0.2297, 0.3923, 0.0426], ["O", 0.8723, 0.2799, 0.8436], ["O", 0.5227, 0.9957, 0.4], ["Si", 0.0905, 0.1045, 0.6166]]}, "structure_after_r2scan": {"lattice_angstrom": [[11.491, -0.249, 0.308], [-0.249, 11.854, 0.513], [0.308, 0.513, 11.941]], "sites_fractional": [["O", 0.1576, 0.5269, 0.2148], ["O", 0.2969, 0.3144, 0.8002], ["O", 0.3057, 0.3427, 0.2409], ["O", 0.1236, 0.3597, 0.657], ["O", 0.6442, 0.2689, 0.8458], ["O", 0.9273, 0.5893, 0.8206], ["Hf", 0.2274, 0.2593, 0.4008], ["Si", 0.515, 0.3393, 0.4934], ["Si", 0.863, 0.5345, 0.2998], ["Hf", 0.3674, 0.7574, 0.7155], ["Hf", 0.0535, 0.6327, 0.6968], ["Hf", 0.3794, 0.5573, 0.5057], ["Si", 0.9639, 0.9369, 0.1699], ["O", 0.146, 0.1613, 0.305], ["O", 0.4211, 0.2459, 0.9661], ["O", 0.739, 0.3784, 0.0073], ["Si", 0.1765, 0.0741, 0.214], ["O", 0.352, 0.1524, 0.4255], ["O", 0.4948, 0.8862, 0.62], ["Si", 0.5587, 0.9808, 0.6907], ["O", 0.2343, 0.9623, 0.2683], ["O", 0.3251, 0.489, 0.657], ["Si", 0.9342, 0.9006, 0.6418], ["Hf", 0.4216, 0.2548, 0.1373], ["O", 0.3738, 0.5476, 0.1466], ["O", 0.6549, 0.0684, 0.6241], ["O", 0.6919, 0.5804, 0.8263], ["O", 0.6604, 0.831, 0.3895], ["O", 0.9294, 0.4637, 0.3973], ["O", 0.9676, 0.6257, 0.2524], ["Si", 0.7485, 0.2739, 0.9294], ["Si", 0.8173, 0.0493, 0.0106], ["O", 0.9377, 0.8985, 0.3012], ["Si", 0.7548, 0.8915, 0.8352], ["O", 0.4977, 0.1566, 0.2451], ["O", 0.0015, 0.834, 0.0994], ["O", 0.0314, 0.1568, 0.7449], ["O", 0.5635, 0.2203, 0.4422], ["Hf", 0.7271, 0.1805, 0.513], ["O", 0.7788, 0.0942, 0.396], ["O", 0.2384, 0.0863, 0.6673], ["O", 0.7425, 0.1609, 0.0173], ["O", 0.2549, 0.7918, 0.1383], ["Si", 0.5111, 0.5257, 0.1234], ["O", 0.7553, 0.5988, 0.3551], ["O", 0.3063, 0.8925, 0.7776], ["O", 0.8591, 0.9438, 0.7478], ["Hf", 0.0983, 0.4707, 0.9673], ["O", 0.8078, 0.4593, 0.2057], ["O", 0.9833, 0.7769, 0.663], ["Hf", 0.491, 0.311, 0.7991], ["O", 0.1465, 0.4909, 0.8046], ["O", 0.747, 0.9591, 0.9455], ["Si", 0.5552, 0.5811, 0.8697], ["O", 0.387, 0.378, 0.4626], ["O", 0.8579, 0.2729, 0.5563], ["O", 0.4564, 0.0632, 0.7408], ["O", 0.6272, 0.9059, 0.7845], ["O", 0.9417, 0.0861, 0.944], ["O", 0.5831, 0.5643, 0.2265], ["Hf", 0.0963, 0.5728, 0.3766], ["O", 0.0406, 0.9935, 0.61], ["O", 0.8415, 0.992, 0.1337], ["O", 0.3942, 0.7153, 0.5581], ["O", 0.5204, 0.3905, 0.1209], ["O", 0.8127, 0.5873, 0.0138], ["Si", 0.2643, 0.458, 0.1675], ["Si", 0.2598, 0.8265, 0.267], ["Si", 0.8085, 0.6307, 0.8806], ["Si", 0.8269, 0.4596, 0.07], ["O", 0.1439, 0.7429, 0.316], ["O", 0.0869, 0.2679, 0.9206], ["Hf", 0.1013, 0.7075, 0.1367], ["Si", 0.4784, 0.1226, 0.3792], ["O", 0.4988, 0.4605, 0.8403], ["Hf", 0.2471, 0.2103, 0.9502], ["O", 0.2082, 0.6947, 0.7126], ["Hf", 0.4971, 0.8293, 0.4452], ["O", 0.8473, 0.8975, 0.5409], ["O", 0.4787, 0.6767, 0.8095], ["O", 0.2661, 0.0746, 0.88], ["Hf", 0.7984, 0.9293, 0.392], ["O", 0.1123, 0.6249, 0.0009], ["O", 0.5314, 0.6312, 0.4252], ["Si", 0.9832, 0.1981, 0.8627], ["O", 0.609, 0.4313, 0.4255], ["O", 0.1039, 0.202, 0.53], ["O", 0.5324, 0.3214, 0.6268], ["O", 0.2653, 0.1495, 0.1173], ["O", 0.2606, 0.5839, 0.4113], ["O", 0.1312, 0.3965, 0.413], ["Si", 0.2245, 0.4111, 0.7267], ["O", 0.9548, 0.4154, 0.0471], ["O", 0.3782, 0.8126, 0.3322], ["O", 0.0636, 0.0395, 0.1483], ["Si", 0.62, 0.5584, 0.3553], ["Si", 0.3154, 0.0263, 0.7649], ["Hf", 0.0082, 0.3669, 0.5375], ["O", 0.0408, 0.5507, 0.5545], ["O", 0.5533, 0.5922, 0.0046], ["O", 0.7895, 0.7647, 0.8722], ["O", 0.2321, 0.4021, 0.0489], ["O", 0.872, 0.2781, 0.8528], ["O", 0.5146, 0.9996, 0.4161], ["Si", 0.1038, 0.1096, 0.6397]]}, "run_times": ["r²SCAN and HSE06 on the channel's crystal in our DFT code (4 atoms): 11 s on 16 vCPUs (Intel Xeon).", "melt, quench and vibrations of the glass with PET-MAD, 6 runs (105 atoms): 2,410 to 2,754 s each on 4 vCPUs (AMD EPYC).", "r²SCAN relaxation of the glass in our DFT code, 6 runs (105 atoms): 123 to 707 s each on 16 vCPUs (AMD EPYC, Intel Xeon).", "levels of the glass in our DFT code, once with HSE06 and twice with dielectric-dependent PBE0, 6 runs (105 atoms): 325 to 522 s each on 16 vCPUs (AMD EPYC).", "melt and quench of the insulator on the channel with PET-MAD, 10 runs (291 atoms): 1,073 to 6,388 s each on 16 vCPUs (AMD EPYC, Intel Xeon).", "r²SCAN relaxation of the stack in our DFT code, 10 runs (381 atoms): 471 to 1,426 s each on 16 vCPUs (AMD EPYC, Intel Xeon)."]}